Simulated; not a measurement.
{"material": "amorphous Si₀.₉Y₀.₁O₁.₉₅ on monolayer WS₂", "family": "amorphous insulators on monolayer channels", "design": {"channel": "WS2", "host": "Si", "guest": "Y", "share": 0.1, "nitrogen": 0}, "what": "one cell of amorphous Si₀.₉Y₀.₁O₁.₉₅", "formula": "Y4O76Si35", "method": "Quenched from the melt with the learned potential PET-MAD, which also gave the vibrations, and relaxed with its cell in r²SCAN (our DFT code). The gap with vibrations is from one snapshot, so its difference from the gap at rest is noisy. A gap is at Γ. It passes over one filled level for every 20 anions, and up to as many empty ones that are spread over fewer than ten atoms. The optical permittivity is from r²SCAN in VASP.", "check_against_measurements": {"summary": "This method failed its check, against 20 barriers for holes by photoemission on MoS₂ and WS₂ of one or more layers. A change of insulator was 1.31 eV off (root mean square), where 0.5 was allowed and predicting no change gives 1.28. The values were 1.0 eV off, and the worst, one each of TiO₂ and ZnO, 2.5 eV. Three changes of channel on silica were 0.95 eV off, against 0.57. Six conduction edges by internal photoemission were from 0.4 eV too low to 1.4 eV too high. These figures are from before hydrogen was tethered to the anions in the melt. The channel's gap, which the barrier for electrons subtracts, is unchecked, as are the density, the permittivity and the bonds.", "properties": {}}, "caveats": ["By our own rule, a cell is partly crystallised if its cations' strongest Bragg peak is over half a perfect crystal's. Glassy ones have 0.15 to 0.4 of it, and some lie between.", "The hybrid's gaps of these glasses can miss those of real films by about 2 eV either way. Silica's is 9.9 eV against a measured 8.9 (Afanas'ev and Stesmans, 2000)."], "quench_ps": 13.8, "partly_crystallised": false, "density_g_cm3": 2.39, "optical_permittivity_zz": 2.216, "gap_ev": {"r2scan": 5.631, "hse06": 6.638, "dielectric_dependent_pbe0": 9.365, "dielectric_dependent_pbe0_with_vibrations": 9.128}, "cations": {"Si": {"anions_around": 4.0, "median_bond_angstrom": 1.619}, "Y": {"anions_around": 5.75, "median_bond_angstrom": 2.304}}, "largest_force_left_ev_angstrom": 0.044, "structure_from_learned_potential": {"lattice_angstrom": [[12.122, 0.0, 0.0], [0.0, 12.122, 0.0], [0.0, 0.0, 12.122]], "sites_fractional": [["O", 0.2462, 0.7739, 0.5898], ["O", 0.3855, 0.1494, 0.7437], ["O", 0.3914, 0.5347, 0.6003], ["O", 0.7483, 0.0949, 0.6585], ["Si", 0.4355, 0.0921, 0.8556], ["Si", 0.8242, 0.0101, 0.7276], ["Si", 0.3517, 0.5061, 0.4754], ["Si", 0.5203, 0.7885, 0.5162], ["O", 0.2195, 0.1805, 0.4644], ["O", 0.8987, 0.7625, 0.7482], ["O", 0.8991, 0.2566, 0.0763], ["Si", 0.2572, 0.8865, 0.2878], ["O", 0.2878, 0.9057, 0.7603], ["O", 0.2785, 0.6512, 0.1061], ["Si", 0.6079, 0.6208, 0.8441], ["Si", 0.8502, 0.7857, 0.0616], ["Si", 0.4291, 0.4906, 0.7188], ["O", 0.4898, 0.7959, 0.6427], ["O", 0.6948, 0.2882, 0.5841], ["Si", 0.3348, 0.4196, 0.9188], ["O", 0.5018, 0.0431, 0.3055], ["Si", 0.4963, 0.939, 0.2196], ["O", 0.0784, 0.2942, 0.1938], ["Si", 0.4788, 0.5129, 0.2581], ["O", 0.032, 0.0929, 0.1037], ["O", 0.2521, 0.4585, 0.0149], ["Si", 0.9931, 0.428, 0.4725], ["O", 0.5919, 0.2738, 0.0918], ["O", 0.5079, 0.6264, 0.1985], ["O", 0.2887, 0.3088, 0.8597], ["O", 0.7524, 0.4105, 0.1273], ["O", 0.8271, 0.6548, 0.531], ["O", 0.8385, 0.6875, 0.1525], ["Si", 0.7109, 0.1613, 0.5487], ["O", 0.3435, 0.5143, 0.8214], ["O", 0.6866, 0.4958, 0.5297], ["O", 0.0211, 0.5531, 0.513], ["O", 0.7468, 0.9127, 0.7838], ["O", 0.9607, 0.4603, 0.1201], ["Si", 0.7389, 0.9118, 0.2367], ["Si", 0.5144, 0.0307, 0.4406], ["Si", 0.2111, 0.2992, 0.5226], ["O", 0.1882, 0.8794, 0.1768], ["Y", 0.9795, 0.9975, 0.9726], ["O", 0.8052, 0.8258, 0.3143], ["O", 0.9197, 0.1739, 0.2756], ["O", 0.4949, 0.1858, 0.927], ["O", 0.5139, 0.9922, 0.8261], ["Si", 0.7954, 0.1557, 0.318], ["O", 0.8991, 0.056, 0.8263], ["Si", 0.264, 0.5203, 0.1343], ["Si", 0.6575, 0.3384, 0.1885], ["O", 0.7507, 0.0375, 0.2737], ["O", 0.7942, 0.7626, 0.9428], ["O", 0.2975, 0.3846, 0.4672], ["O", 0.1393, 0.9276, 0.9322], ["O", 0.4114, 0.7487, 0.45], ["O", 0.6168, 0.7004, 0.4941], ["Si", 0.3372, 0.2723, 0.7393], ["Si", 0.9521, 0.6628, 0.4836], ["O", 0.713, 0.2518, 0.2742], ["Y", 0.4453, 0.745, 0.0854], ["O", 0.6771, 0.7133, 0.7734], ["Si", 0.782, 0.7871, 0.8111], ["O", 0.9885, 0.4293, 0.3383], ["O", 0.8542, 0.4079, 0.9308], ["O", 0.9485, 0.6747, 0.3494], ["O", 0.4526, 0.5184, 0.3905], ["Si", 0.8315, 0.6968, 0.287], ["O", 0.8778, 0.3938, 0.5309], ["O", 0.151, 0.5036, 0.2045], ["O", 0.5269, 0.6923, 0.9232], ["Si", 0.7435, 0.4234, 0.8572], ["Si", 0.2073, 0.8844, 0.6524], ["O", 0.088, 0.8661, 0.7095], ["O", 0.5968, 0.1186, 0.4953], ["Si", 0.969, 0.8347, 0.6572], ["O", 0.802, 0.153, 0.4511], ["O", 0.5424, 0.5508, 0.7515], ["O", 0.4385, 0.357, 0.7106], ["O", 0.4837, 0.9277, 0.0897], ["Si", 0.7127, 0.6139, 0.4735], ["Si", 0.7597, 0.4032, 0.5943], ["Y", 0.4711, 0.8298, 0.8045], ["Si", 0.0461, 0.4224, 0.2173], ["Si", 0.5506, 0.2975, 0.9676], ["Si", 0.9872, 0.2, 0.1629], ["O", 0.3886, 0.8628, 0.2597], ["O", 0.5587, 0.9081, 0.4686], ["O", 0.7935, 0.8988, 0.1116], ["O", 0.2147, 0.7923, 0.3732], ["Si", 0.2651, 0.0566, 0.4701], ["O", 0.325, 0.0474, 0.9215], ["O", 0.0013, 0.7693, 0.5455], ["Si", 0.2818, 0.7283, 0.4684], ["O", 0.2421, 0.0035, 0.3503], ["O", 0.4592, 0.397, 0.9657], ["O", 0.3645, 0.4664, 0.2015], ["O", 0.8997, 0.9457, 0.6345], ["O", 0.2389, 0.2845, 0.6518], ["Si", 0.2653, 0.9329, 0.8943], ["O", 0.977, 0.8175, 0.0365], ["O", 0.3211, 0.8221, 0.949], ["O", 0.6534, 0.3291, 0.8869], ["O", 0.3953, 0.0523, 0.4959], ["Y", 0.1563, 0.7776, 0.0485], ["O", 0.7415, 0.6127, 0.3405], ["O", 0.6934, 0.5396, 0.9029], ["Si", 0.8657, 0.3854, 0.0621], ["O", 0.2053, 0.9883, 0.5695], ["O", 0.2571, 0.5984, 0.4527], ["O", 0.5743, 0.4197, 0.2505], ["O", 0.7726, 0.4293, 0.7265], ["O", 0.6125, 0.8714, 0.2415], ["O", 0.087, 0.3442, 0.5124]]}, "structure_after_r2scan": {"lattice_angstrom": [[12.325, 0.04, 0.199], [0.04, 12.333, 0.087], [0.199, 0.087, 11.679]], "sites_fractional": [["O", 0.2334, 0.7816, 0.5932], ["O", 0.3825, 0.1625, 0.744], ["O", 0.3642, 0.5448, 0.6111], ["O", 0.7358, 0.0836, 0.6617], ["Si", 0.4397, 0.1028, 0.8519], ["Si", 0.8112, 0.9953, 0.7236], ["Si", 0.3389, 0.517, 0.4794], ["Si", 0.524, 0.7938, 0.5383], ["O", 0.2323, 0.1905, 0.4527], ["O", 0.9075, 0.7639, 0.7547], ["O", 0.8951, 0.2628, 0.0729], ["Si", 0.2731, 0.8955, 0.2736], ["O", 0.2797, 0.9256, 0.7463], ["O", 0.2739, 0.6453, 0.1108], ["Si", 0.6028, 0.6165, 0.837], ["Si", 0.8604, 0.7852, 0.0593], ["Si", 0.4212, 0.4994, 0.7227], ["O", 0.5061, 0.8137, 0.6719], ["O", 0.6866, 0.2806, 0.5834], ["Si", 0.3348, 0.4174, 0.9317], ["O", 0.515, 0.0317, 0.2878], ["Si", 0.516, 0.9287, 0.1991], ["O", 0.073, 0.2967, 0.1856], ["Si", 0.4745, 0.5098, 0.2658], ["O", 0.0304, 0.1011, 0.0886], ["O", 0.2497, 0.45, 0.0313], ["Si", 0.9855, 0.4184, 0.4767], ["O", 0.5897, 0.2707, 0.1043], ["O", 0.5041, 0.6176, 0.195], ["O", 0.2856, 0.3155, 0.8653], ["O", 0.7479, 0.4099, 0.1364], ["O", 0.8233, 0.6473, 0.5435], ["O", 0.8447, 0.6909, 0.1554], ["Si", 0.7042, 0.1547, 0.5494], ["O", 0.347, 0.5183, 0.8393], ["O", 0.6845, 0.4908, 0.5255], ["O", 0.0117, 0.5403, 0.5211], ["O", 0.7336, 0.8932, 0.7818], ["O", 0.9554, 0.4617, 0.1165], ["Si", 0.7519, 0.9136, 0.2363], ["Si", 0.5195, 0.0254, 0.4298], ["Si", 0.2074, 0.3032, 0.518], ["O", 0.2019, 0.878, 0.1653], ["Y", 0.9886, 0.9926, 0.9645], ["O", 0.8139, 0.8297, 0.3204], ["O", 0.9192, 0.1728, 0.2724], ["O", 0.4789, 0.189, 0.9433], ["O", 0.5378, 0.0314, 0.806], ["Si", 0.7969, 0.1536, 0.3185], ["O", 0.8851, 0.031, 0.8255], ["Si", 0.2583, 0.5182, 0.1484], ["Si", 0.654, 0.3366, 0.1994], ["O", 0.7556, 0.0378, 0.2715], ["O", 0.7917, 0.757, 0.9484], ["O", 0.2811, 0.401, 0.4653], ["O", 0.1497, 0.9299, 0.9301], ["O", 0.4157, 0.7536, 0.4765], ["O", 0.616, 0.7005, 0.5171], ["Si", 0.3331, 0.2821, 0.7389], ["Si", 0.9478, 0.6516, 0.4926], ["O", 0.7122, 0.249, 0.283], ["Y", 0.4382, 0.7322, 0.0796], ["O", 0.6947, 0.6925, 0.7695], ["Si", 0.7872, 0.7725, 0.8113], ["O", 0.976, 0.4233, 0.3388], ["O", 0.841, 0.4132, 0.9293], ["O", 0.9451, 0.6677, 0.354], ["O", 0.4498, 0.5236, 0.4032], ["Si", 0.8328, 0.701, 0.2938], ["O", 0.8708, 0.3814, 0.5347], ["O", 0.1419, 0.5012, 0.2153], ["O", 0.5331, 0.6965, 0.919], ["Si", 0.7288, 0.4174, 0.8611], ["Si", 0.201, 0.8989, 0.6433], ["O", 0.0776, 0.8886, 0.6969], ["O", 0.5986, 0.1127, 0.4851], ["Si", 0.9679, 0.8361, 0.6517], ["O", 0.8036, 0.1465, 0.4559], ["O", 0.5359, 0.5574, 0.739], ["O", 0.4307, 0.3682, 0.7071], ["O", 0.5133, 0.9073, 0.0629], ["Si", 0.709, 0.615, 0.485], ["Si", 0.7497, 0.3944, 0.5917], ["Y", 0.5459, 0.8673, 0.8324], ["Si", 0.0389, 0.4212, 0.2149], ["Si", 0.5437, 0.2937, 0.979], ["Si", 0.9849, 0.204, 0.1539], ["O", 0.4022, 0.8627, 0.2396], ["O", 0.5593, 0.9058, 0.4697], ["O", 0.815, 0.9022, 0.1088], ["O", 0.2354, 0.8107, 0.3727], ["Si", 0.2735, 0.0658, 0.452], ["O", 0.3467, 0.0301, 0.9195], ["O", 0.0011, 0.7569, 0.548], ["Si", 0.2865, 0.7395, 0.4736], ["O", 0.2607, 0.0167, 0.3249], ["O", 0.4558, 0.3936, 0.979], ["O", 0.357, 0.4681, 0.2193], ["O", 0.8825, 0.9321, 0.6229], ["O", 0.2356, 0.2879, 0.6514], ["Si", 0.2748, 0.9281, 0.8852], ["O", 0.9846, 0.8103, 0.0217], ["O", 0.3218, 0.816, 0.9423], ["O", 0.6466, 0.3183, 0.8916], ["O", 0.3999, 0.0546, 0.4817], ["Y", 0.1622, 0.7739, 0.0399], ["O", 0.7366, 0.6249, 0.3468], ["O", 0.6675, 0.5259, 0.9071], ["Si", 0.8597, 0.3889, 0.0636], ["O", 0.2048, 0.9949, 0.5475], ["O", 0.2567, 0.615, 0.4458], ["O", 0.5675, 0.4154, 0.262], ["O", 0.7582, 0.4239, 0.7259], ["O", 0.6299, 0.8681, 0.2321], ["O", 0.0806, 0.3352, 0.5114]]}, "run_times": ["r²SCAN and HSE06 on the channel in our DFT code, 2 runs (3 to 12 atoms): 22 to 28 s each on 16 vCPUs (AMD EPYC, Intel Xeon).", "melt, quench and vibrations of the glass with PET-MAD, 6 runs (115 atoms): 2,351 to 2,452 s each on 4 vCPUs (AMD EPYC).", "r²SCAN relaxation of the glass in our DFT code, 6 runs (115 atoms): 103 to 440 s each on 16 vCPUs (AMD EPYC).", "levels of the glass in our DFT code, once with HSE06 and twice with dielectric-dependent PBE0, 6 runs (115 atoms): 226 to 365 s each on 16 vCPUs (AMD EPYC).", "melt and quench of the film with PET-MAD, 16 runs (136 atoms): 874 to 1,687 s each on 4 vCPUs (AMD EPYC, Intel Xeon).", "relaxation of the sheet on the film with PET-MAD and D3, 16 runs (172 atoms): 528 to 1,140 s each on 4 vCPUs (AMD EPYC).", "r²SCAN+rVV10 relaxation of the stack in our DFT code, 16 runs (172 atoms): 67 to 149 s each on 16 vCPUs (AMD EPYC, Intel Xeon)."]}